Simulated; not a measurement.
{"formula": "Y2NiGa12", "space_group": "P4/nbm", "property": "relaxed structure and formation energy", "method": {"name": "r²SCAN", "program": "dft", "known_error": "On alloys and other crystals with few anions or none in our tests, it missed measured formation enthalpies by 0.05 eV per atom and volumes by 1.5% on average. Its competing phases and elements may have used any of our builds. Put on one zero, their energies agreed within 0.13 meV per atom in nine of ten, but about one magnetic run in fifty ended in another state."}, "notes": ["A learned potential took the relaxation's first steps, and DFT finished it. No distortion of lower symmetry was looked for, except any that an order of spins or orbitals brings, so the crystal may be unstable against one.", "The hull is built from a list of measured and predicted phases of these elements, in the same method. Most of those were relaxed by a learned potential and then loosely by DFT, which in a few left the potential's cell as it was.", "In our tests the cohesive energies of 22 transition metals missed by 0.4 eV per atom on average, and a compound carries its elements' errors in proportion.", "The states at the Fermi level are averaged over about 0.1 eV.", "A label such as Ga1 counts that element's sites, in the structure's order.", "The formation energy is relative to hcp Y (ferromagnetic in r²SCAN, unlike the real metal; the moments lower that metal by about 40 meV per Y atom), ferromagnetic fcc Ni and α-Ga.", "Our list of phases has no other structure of this formula, so none was compared."], "structure": {"origin_choice": 2, "cell": {"a": 5.957, "c": 15.162}, "sites": [["Y", "4h", 0.75, 0.25, 0.2425], ["Ni", "2c", 0.75, 0.25, 0], ["Ga", "4g", 0.25, 0.25, 0.1849], ["Ga", "4g", 0.25, 0.25, 0.3433], ["Ga", "8m", 0.0003, 0.9997, 0.0847], ["Ga", "8m", 0.0823, 0.9177, 0.5703]], "relaxed_in": "r²SCAN", "before_relaxation": {"source": "a calculated one from the Alexandria database", "space_group": "P4/nbm", "origin_choice": 2, "cell": {"a": 6.046, "c": 15.294}, "sites": [["Y", "4h", 0.75, 0.25, 0.241], ["Ni", "2c", 0.75, 0.25, 0], ["Ga", "4g", 0.25, 0.25, 0.1852], ["Ga", "4g", 0.25, 0.25, 0.3442], ["Ga", "8m", 0.0003, 0.9997, 0.0847], ["Ga", "8m", 0.0837, 0.9163, 0.5697]]}}, "values": {"formation_energy_eV_per_atom": -0.402, "energy_above_hull_meV_per_atom": 0, "cohesive_energy_eV_per_atom": 3.53, "band_gap_eV": 0.0, "states_at_fermi_level_per_eV_per_atom": 0.23, "unenhanced_sommerfeld_coefficient_mJ_per_K2_per_mol_of_atoms": 0.55, "density_g_per_cm3": 6.63, "volume_Å3_per_atom": 17.93, "magnetic_order": "none", "dimensions_of_bonding": 3, "is_polar": false, "nearest_neighbours_Å": {"Ga–Ga": 2.4, "Ni–Ga": 2.46, "Y–Ga": 3.1}, "neighbours": {"Y": "14 Ga at 3.10 to 3.35 Å", "Ni": "8 Ga (4 at 2.46 and 4 at 2.47 Å) [cube]", "Ga1": "5 Ga (1 at 2.40 and 4 at 2.60 Å) and 4 Y at 3.10 Å", "Ga2": "5 Ga (1 at 2.40 and 4 at 2.57 Å) and 4 Y at 3.35 Å", "Ga3": "2 Ni at 2.46 and 2.47 Å, 7 Ga (1 at 2.57, 2 at 2.60 and 4 at 2.98 Å) and 2 Y at 3.19 Å", "Ga4": "10 Ga at 2.54 to 3.14 Å and 1 Y at 3.17 Å"}, "shortest_distances_of_other_pairs_Å": {"Y–Ni": 3.68}, "lowest_mixture_of_other_formulas": [{"formula": "YGa6", "space_group": "P4/nbm", "share_of_atoms": 0.617, "formation_energy_eV_per_atom": -0.345, "structure_is_from": "the Materials Project"}, {"formula": "Y3NiGa10", "space_group": "Pmmm", "share_of_atoms": 0.211, "formation_energy_eV_per_atom": -0.592, "structure_is_by_analogy": true}, {"formula": "Ni3Ga7", "space_group": "R-3m", "share_of_atoms": 0.172, "formation_energy_eV_per_atom": -0.337, "structure_is_from": "our own calculations"}], "energy_above_that_mixture_meV_per_atom": -6}, "notes_on_the_results": {"notes": ["The relaxed crystal is itself among the listed phases, one built by analogy with a form of Ce₂NiGa₁₂.", "No moments survive from a start with parallel spins."]}, "run_times": {"relaxation_and_ground_state": ["The learned potential PET-OMat, first guess at the structure, which DFT may not use (30 atoms): 9 s on 4 vCPUs (AMD EPYC).", "r²SCAN single point, 2 runs (30 atoms): 45 s (72 k-points, light settings) and 64 s (16 k-points, spin-polarised) on 4 vCPUs (Intel Xeon).", "r²SCAN single point, 2 runs (30 atoms): 12 s (196 k-points) and 20 s (72 k-points, spin-polarised, light settings) on 16 vCPUs.", "r²SCAN relaxation (30 atoms, 72 k-points, 6 steps): 39 s on 16 vCPUs (Intel Xeon).", "r²SCAN single point with band energies (30 atoms, 100 k-points, bands at 63 k-points): 41 s on 16 vCPUs (Intel Xeon).", "Together these used 38 vCPU-minutes."]}}